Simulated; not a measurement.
{"formula": "FeCo", "space_group": "Pm-3m", "property": "dilute substitutional solute", "of": {"solute": "P"}, "method": {"name": "r²SCAN supercell, relaxed in a fixed cell and corrected for its strain", "program": "dft", "known_error": "In pure non-magnetic metals, plain r²SCAN missed 22 measured heats of solution by 0.13 eV on average and up to 0.5, 32 changes of volume by 0.6 Å³ and up to 3.8, with transition metals' the worst, and 18 bindings with a vacancy by 0.07 eV and up to 0.2, and all three heats at saturation were 0.3 to 0.7 eV too high; no compound was checked; no magnet was checked in this functional."}, "notes": ["One atom of P took the place of one of Fe or Co in a ferromagnetic supercell of 64 atoms that repeats every 9.8 Å, and the atoms were relaxed in the fixed cell. Each of two unlike sites was calculated.", "No site between the atoms was calculated. Each relaxation kept its starting symmetry, so a lower form with less would have been missed. Zero-point motion and the entropy of vibrations are left out.", "The remaining notes are on the crystal's structure and ground state.", "r²SCAN can give a metal moments that are too large, or that the real one lacks, and can choose the wrong order."], "values": {"replaces": "Fe", "heat_of_solution_from_its_element_eV": -0.52, "chemical_potential_of_the_replaced_atom_for_that_heat_from_its_element_eV": -0.43, "heat_of_solution_at_saturation_eV": 0.59, "change_of_volume_Å3_per_solute_atom": -1.8}, "structure": {"cell": {"a": 2.838}, "sites": [["Fe", "1a", 0, 0, 0], ["Co", "1b", 0.5, 0.5, 0.5]], "relaxed_in": "r²SCAN", "starting_structure": "a measured one from the Crystallography Open Database"}, "ground_state": {"method": "r²SCAN", "program": "dft", "energy_above_hull_meV_per_atom": 0, "magnetic_order": "ferromagnetic"}, "notes_on_the_results": {"notes": ["Its heat of solution on Fe is −0.52 eV, counted from black P (space group Cmce; measured enthalpies start from red P or else from white P, which lies higher), so dissolving it gives off heat. That is for the growth of the host that favours the solute most, with a chemical potential, counted from the element at 0 K, of −0.43 eV for Fe, in equilibrium with solid Fe₃Co₄ from Alexandria. It would be 0.65 eV on Co, in the growth that favours each. At saturation the heat on Fe is 0.59 eV, with chemical potentials, counted from the elements at 0 K, of −0.86 eV for P and −0.18 eV for Fe, in equilibrium with solid Co₂P (structure by analogy) and solid FeCoP from the Materials Project. The higher that is, the less dissolves.", "Relaxing moves the nearest atoms: 8 Co by 0.02 Å inwards on average; 6 Fe by 0.01 Å outwards on average. By the cell's stress and the host's bulk modulus, each atom of P would shrink the crystal by 1.8 Å³, or 16% of a mean atom's volume. The P has next to no moment. It changes the crystal's net moment by −3.08 μB."]}, "run_times": {"this_property": ["Choice of a supercell: 4 s on 16 vCPUs (AMD EPYC).", "r²SCAN single point, 3 runs (2 atoms, 6,912 k-points, spin-polarised): 5 to 9 s each on 4 vCPUs (AMD EPYC), summing to 22 s.", "r²SCAN single point, 2 runs (64 atoms, 6×6×6 k-mesh, spin-polarised): 1.7 to 1.8 min each on 16 vCPUs (AMD EPYC).", "r²SCAN relaxation in a fixed cell, 4 runs (64 atoms, 3×3×3 k-mesh, spin-polarised): from 25 s (2 steps) to 39 s (4 steps) on 16 vCPUs (AMD EPYC), summing to 2.1 min.", "Together these used 92 vCPU-minutes.", "Its runs, timed or not, include those on the perfect crystal, but not any shared ones behind its elements' energies and its competing phases."]}}